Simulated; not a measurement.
{"formula": "SrPt2SnSb", "space_group": "P2_1/m", "property": "relaxed structure and formation energy", "method": {"name": "r²SCAN", "program": "our DFT code", "known_error": "On compounds other than oxides and halides in our tests, it missed measured formation enthalpies by 0.06 eV per atom and volumes by 1.6% on average. Its competing phases and elements may have used any of our builds. Put on one zero, their energies agreed within 0.13 meV per atom in nine of ten, but about one magnetic run in fifty ended in another state."}, "notes": ["A learned potential took the relaxation's first steps, and DFT finished it. No distortion of lower symmetry was looked for, except any that an order of spins or orbitals brings, so the crystal may be unstable against one.", "The values with spin–orbit coupling rest on a further run, with no atom moved. All the others leave it out. In our tests on six compounds, our DFT code and VASP differed by 0.01 eV per atom on average in the coupling's effect on the formation energy.", "The hull is built from a list of measured and predicted phases of these elements, in the same method. Most of those were relaxed by a learned potential and then loosely by DFT, which in a few left the potential's cell as it was.", "In our tests the cohesive energies of 22 transition metals missed by 0.4 eV per atom on average, and a compound carries its elements' errors in proportion.", "The states at the Fermi level are averaged over about 0.1 eV.", "A label such as Pt1 counts that element's sites, in the structure's order.", "The formation energy is relative to fcc Sr (ferromagnetic in r²SCAN, unlike the real metal; the moments lower that metal by about 8 meV per Sr atom), fcc Pt, grey Sn and rhombohedral Sb.", "Our list of phases has no other structure of this formula, so none was compared.", "r²SCAN puts grey tin, the reference for Sn, about 0.1 eV per atom too far below white tin, the metal (against the real difference in Mehl et al., arXiv:2010.07168). So a metal's formation energy can be about 0.1 eV too high for each Sn atom, as our fit to measured intermetallics also finds, with a wide scatter. That changes its energy above the hull only where elemental Sn is a competing phase."], "values": {"formation_energy_eV_per_atom": -0.881, "energy_above_hull_meV_per_atom": 16, "cohesive_energy_eV_per_atom": 4.67, "band_gap_eV": 0.0, "states_at_fermi_level_per_eV_per_atom": 0.4, "unenhanced_sommerfeld_coefficient_mJ_per_K2_per_mol_of_atoms": 0.94, "density_g_per_cm3": 10.32, "volume_Å3_per_atom": 23.12, "magnetic_order": "none", "formation_energy_with_spin_orbit_eV_per_atom": -0.852, "band_gap_with_spin_orbit_eV": 0.0, "states_at_fermi_level_with_spin_orbit_per_eV_per_atom": 0.39, "dimensions_of_bonding": 3, "is_polar": false, "nearest_neighbours_Å": {"Pt–Sb": 2.65, "Pt–Sn": 2.69, "Sr–Pt": 3.23}, "neighbours": {"Sr": "8 Pt at 3.23 to 3.76 Å, 4 Sb (2 at 3.46 and 2 at 3.60 Å) and 4 Sn (2 at 3.57, 1 at 3.59 and 1 at 3.64 Å) [1 more Sb at 3.94 Å]", "Pt1": "1 Sb at 2.65 Å, 4 Sn (2 at 2.69 and 2 at 2.71 Å) and 4 Sr (2 at 3.53 and 2 at 3.60 Å)", "Pt2": "4 Sb (1 at 2.68, 2 at 2.69 and 1 at 2.72 Å), 2 Pt at 2.94 Å and 4 Sr (1 at 3.23, 2 at 3.50 and 1 at 3.76 Å) [2 more Pt at 3.68 Å]", "Sn": "4 Pt (2 at 2.69 and 2 at 2.71 Å), 4 Sn (2 at 3.27 and 2 at 3.31 Å) and 4 Sr (2 at 3.57, 1 at 3.59 and 1 at 3.64 Å) [distorted cuboctahedron]", "Sb": "5 Pt at 2.65 to 2.72 Å and 4 Sr (2 at 3.46 and 2 at 3.60 Å) [1 more Sr at 3.94 Å]"}, "shortest_distances_of_other_pairs_Å": {"Sb–Sb": 3.97}, "lowest_mixture_of_other_formulas": [{"formula": "SrPtSb", "space_group": "I4_1md", "share_of_atoms": 0.6, "formation_energy_eV_per_atom": -1.09, "structure_is_from": "Alexandria"}, {"formula": "PtSn", "space_group": "P6_3/mmc", "share_of_atoms": 0.4, "formation_energy_eV_per_atom": -0.607, "structure_is_from": "the Materials Project"}], "energy_above_that_mixture_meV_per_atom": 16}, "structure": {"cell": {"a": 4.688, "b": 4.62, "c": 10.682, "beta": 91.97}, "sites": [["Sr", "2e", 0.2404, 0.25, 0.2436], ["Pt", "2e", 0.2621, 0.25, 0.6283], ["Pt", "2e", 0.8062, 0.25, 0.0027], ["Sn", "2e", 0.7525, 0.25, 0.5011], ["Sb", "2e", 0.2916, 0.25, 0.8765]], "relaxed_in": "r²SCAN", "before_relaxation": {"source": "a calculated one from the Open Quantum Materials Database", "space_group": "P2_1/m", "cell": {"a": 4.748, "b": 4.652, "c": 10.679, "beta": 92.09}, "sites": [["Sr", "2e", 0.238, 0.25, 0.2437], ["Pt", "2e", 0.2633, 0.25, 0.6291], ["Pt", "2e", 0.8075, 0.25, 0.002], ["Sn", "2e", 0.7528, 0.25, 0.5017], ["Sb", "2e", 0.2945, 0.25, 0.8778]]}}, "notes_on_the_results": {"notes": ["No lower state came from starting with parallel or opposed spins."]}, "run_times": {"relaxation_and_ground_state": ["The learned potential PET-MAD, first guess at the structure, which DFT may not use (10 atoms): 12 s on 4 vCPUs (AMD EPYC).", "Our DFT code, r²SCAN single point, 3 runs (10 atoms): from 14 s (50 k-points, spin-polarised) to 16 s (144 k-points, light settings) on 4 vCPUs (AMD EPYC), summing to 45 s.", "Our DFT code, r²SCAN single point, 9 runs: from 7 s (10 atoms, 144 k-points, spin-polarised, light settings) to 29 s (20 atoms, 72 k-points, spin-polarised, light settings) on 16 vCPUs, summing to 2.4 min.", "Our DFT code, r²SCAN relaxation (10 atoms, 168 k-points, 6 steps): 22 s on 16 vCPUs (AMD EPYC).", "Our DFT code, r²SCAN single point with band energies (10 atoms, 196 k-points, bands at 266 k-points): 17 s on 16 vCPUs (AMD EPYC).", "Our DFT code, r²SCAN single point with density of states (10 atoms, 96 k-points, 768-point k-mesh for the density of states): 16 s on 16 vCPUs (AMD EPYC).", "Our DFT code, r²SCAN+SOC single point with density of states (10 atoms, 96 k-points, 768-point k-mesh for the density of states): 51 s on 16 vCPUs (AMD EPYC).", "Together these used 70 vCPU-minutes."]}}